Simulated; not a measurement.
{"formula": "ThCu5Sn", "space_group": "Pnma", "property": "Bader charges", "method": {"name": "r²SCAN, with Bader's analysis of the density", "program": "our DFT code", "known_error": "In our tests on over 100 crystals, our DFT code's and VASP's mean charges of an element differed by 0.01 e in the median, and by about 0.3 e at most, in perchlorates, where our DFT code's match a calculation with all the electrons."}, "notes": ["Sites are numbered by element in the order of the structure's list, and are given only where an element's atoms differ by 0.05 e or more.", "A Bader charge is not an oxidation state: in a salt it's usually smaller, and in an alloy it also counts how the atoms share the space.", "Our own script averages the atoms' charges, and gives any maximum of the density on a bond between two like atoms of a non-metal or metalloid to those atoms.", "Electrons between the atoms, as in an electride, count as an atom's unless the density has a maximum there.", "The values leave out spin–orbit coupling."], "structure": {"cell": {"a": 8.295, "b": 5.062, "c": 10.567}, "sites": [["Th", "4c", 0.2495, 0.25, 0.0566], ["Cu", "4c", 0.0688, 0.25, 0.6073], ["Cu", "4c", 0.3216, 0.25, 0.7449], ["Cu", "4c", 0.42, 0.25, 0.5184], ["Cu", "8d", 0.0727, 0.5014, 0.8133], ["Sn", "4c", 0.1351, 0.25, 0.3587]], "relaxed_in": "r²SCAN", "starting_structure": "a calculated one from the Materials Project"}, "values": {"mean_charges_e": {"Th": 1.7, "Cu": -0.29, "Sn": -0.24}, "charges_of_unlike_sites_e": {"Cu1": -0.35, "Cu2": -0.24, "Cu3": -0.4, "Cu4": -0.24}, "mean_basin_volumes_Å3": {"Th": 21.5, "Cu": 13.6, "Sn": 21.6}}, "ground_state": {"method": "r²SCAN", "program": "our DFT code", "energy_above_hull_meV_per_atom": 3, "magnetic_order": "none"}, "run_times": {"this_property": ["Our DFT code, r²SCAN single point with Bader charges (28 atoms, 200 k-points): 51 s on 16 vCPUs (AMD EPYC)."]}}